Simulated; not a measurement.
{"formula": "FeGa3", "space_group": "P4_2/mnm", "property": "point defect", "of": {"defect": "C on Ga's site", "site": ["Ga", "4c", 0, 0.5, 0]}, "method": {"name": "HSE06 supercell at one k-point, with the atoms held where r²SCAN left them after a search in PBEsol, and corrected for its size", "program": "VASP 6.6.1, with our DFT code for the band gap and the permittivities, and pydefect 0.10.1 for the correction", "known_error": "Twenty donors' levels were 0.13 eV from measured ones on average, but the eight deeper than 0.1 eV were 0.3 off and the worst 1.2."}, "notes": ["Charges from +1 to −1 were calculated, in a supercell of 64 atoms whose images lie 10.9 Å apart. There, at one mean-value k-point, away from Γ, VASP relaxed nine defect structures with PBEsol, and then, with r²SCAN, the best at each charge that the defect held. A relaxation stops, often at its first step in the second functional, once it is predicted to gain under 4 meV more in the first or 8 meV in the second, and that gain is counted. One that runs out of steps may have up to 50 meV left. The size correction (after Kumagai and Oba) uses a static permittivity of 37 to 44 by axis. Of two sites it is on the one that is lowest at a charge of +1, by 0.83 eV in PBEsol. Its other charges were started only there, and on another site its levels may differ.", "The remaining notes are on the crystal's structure and ground state.", "In an intermetallic compound, boride, carbide or silicide of a transition metal, the gap in r²SCAN can be too wide as well as too narrow."], "caution": "Some of these results are doubtful; see the notes after them.", "structure": {"cell": {"a": 6.185, "c": 6.495}, "sites": [["Fe", "4f", 0.157, 0.157, 0], ["Ga", "4c", 0, 0.5, 0], ["Ga", "8j", 0.3447, 0.3447, 0.2637]], "relaxed_in": "r²SCAN", "starting_structure": "a measured one from the Crystallography Open Database"}, "values": {"stable_charges": null, "transition_levels": null}, "ground_state": {"method": "r²SCAN", "program": "our DFT code", "energy_above_hull_meV_per_atom": 0, "magnetic_order": "none"}, "notes_on_the_results": {"notes": ["VASP then ran HSE06 on two of the defect's structures and on the perfect cell, with the atoms held. Those are the states that were stable in r²SCAN or might become so, and the hybrid hasn't tested any other charge. The valence-band top is the perfect cell's highest level, moved by r²SCAN's step from its k-point to the true top, and the gap of 1.0 eV is HSE06's by our DFT code.", "Its levels in HSE06 aren't settled, since not every run finished soundly.", "Counting from the valence-band top, the study from r²SCAN's energies, in the same gap, has (+1/0) shallow, under 0.01 eV from the conduction-band bottom by a hydrogen-like model.", "These further numbers aren't settled. HSE06 has only a state at a charge of +1, and so no level."]}, "run_times": {"this_property": ["Our DFT code, r²SCAN single point (16 atoms, 36 k-points): 9 s on 4 vCPUs (AMD EPYC).", "Our DFT code, HSE06 single point with band energies (16 atoms, 54 k-points, bands at 3 k-points): 88 s on 16 vCPUs (AMD EPYC).", "Our DFT code, r²SCAN single point with band energies (16 atoms, 5×5×5 k-mesh, bands at 4 k-points): 9 s on 4 vCPUs (AMD EPYC).", "Our DFT code, r²SCAN DFPT Γ-point phonons, permittivity and Born charges with their ground state (16 atoms, 5×5×5 k-mesh, 5×5×5 k-mesh for the density and further k-points of its own for the field's response): 75 s on 16 vCPUs (AMD EPYC).", "pydefect, finite-size charge corrections, 9 runs: 2 s each on 4 vCPUs, summing to 18 s.", "Its runs, timed or not, include those on the perfect crystal, and the semilocal search for the defect's structures."]}}